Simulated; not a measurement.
{"formula": "GdSbBr6", "space_group": "C2", "property": "one free layer's structure and bands, and the energy to peel it off the crystal", "method": {"name": "r²SCAN+rVV10, with HSE06 for the gap that is marked so", "program": "dft", "known_error": "Layers with moments or a Hubbard U are all but untested against measurement, and in our tests of r²SCAN+rVV10 on others its exfoliation energies lay within the wide scatter of measurements for three crystals and 35% under the one measurement for a fourth, the gaps of 11 monolayers were on average a fifth narrower than tunnelling spectra give on a substrate (which itself narrows them), and the ionisation energies of three dichalcogenides were within 0.15 eV of the usual values on a substrate, so that with the narrow gaps their affinities came out 0.4 to 0.6 eV too large, while wide-gap BN's ionisation energy was 1.5 eV too small. Those tests were all without HSE06."}, "notes": ["The layer's other figures leave out spin–orbit coupling.", "The free layer keeps the order of spins that it has within the crystal, and no other was tried.", "The shortest contact between the crystal's layers is Br–Br.", "The layer was relaxed with about 14 Å of vacuum between its images, keeping its symmetry, and wasn't tested for distortions or unstable vibrations. Its cell is converged to about 0.3% by its stress, with any steps made between relaxations in fixed cells.", "The space group and the ground state are the bulk crystal's, as are the sizes of the errors in the later notes, though their warnings about the method hold for the layer too.", "The remaining notes are on the crystal's structure and ground state.", "The gap of a halide in r²SCAN+rVV10 is typically 25 to 35% too narrow, by our tests.", "With spin–orbit coupling a gap in r²SCAN+rVV10 is usually too narrow, so it needn't be nearer the real one than the gap without.", "r²SCAN+rVV10 can choose the wrong magnetic order, or give one to a crystal that really has none."], "caution": "Some of these results are doubtful; see the notes after them.", "values": {"exfoliation_energy_meV_per_Å2": 10.6, "exfoliation_energy_meV_per_atom": 58, "layer_band_gap_eV": 2.88, "layer_gap_is_direct": null, "layer_least_direct_gap_within_one_spin_eV": 2.91, "layer_least_direct_gap_at": "a point 0.5 of the way from Γ to K", "layer_band_gap_hse06_eV": 4.1, "layer_band_gap_with_spin_orbit_eV": 2.65, "layer_ionisation_energy_eV": 7.02, "layer_electron_affinity_eV": 4.14, "layer_magnetic_order": "ferromagnetic", "layer_net_moment_μB_per_formula_unit": 7.0, "layer_thickness_between_outermost_nuclei_Å": 3.21, "layer_strain_when_freed_percent": {"least": 0.2, "greatest": 0.3}, "layer_spacing_in_the_crystal_Å": 6.33, "shortest_contact_between_layers_Å": 3.9}, "structure": {"free_layer": {"layer_group_in_its_standard_setting": "p312", "cell": {"a": 7.108, "b": 7.108, "gamma": 120.0}, "columns": ["element", "x", "y", "height_Å", "moment_within_its_sphere_μB"], "atoms": [["Gd", 0.3333, 0.6667, 0.0, 6.97], ["Sb", 0.0, 0.0, 0.0, 0.0], ["Br", 0.0139, 0.6824, -1.605, -0.01], ["Br", 0.3176, 0.3316, -1.605, -0.01], ["Br", 0.6684, 0.9861, -1.605, -0.01], ["Br", 0.0139, 0.3316, 1.605, -0.01], ["Br", 0.3176, 0.9861, 1.605, -0.01], ["Br", 0.6684, 0.6824, 1.605, -0.01]], "relaxed_in": "r²SCAN+rVV10"}, "bulk_crystal": {"cell": {"a": 7.097, "b": 12.269, "c": 6.752, "beta": 110.35}, "sites": [["Gd", "2a", 0, 0, 0], ["Sb", "2a", 0, 0.3328, 0], ["Br", "4c", 0.2366, 0.1672, 0.2562], ["Br", "4c", 0.2444, 0.3376, 0.7501], ["Br", "4c", 0.2471, 0.9944, 0.7495]], "relaxed_in": "r²SCAN+rVV10", "starting_structure": "a calculated one from the Open Quantum Materials Database"}}, "ground_state": {"method": "r²SCAN+rVV10", "program": "dft", "energy_above_hull_meV_per_atom": 23, "magnetic_order": "ferromagnetic", "kind_of_order_is_decided_in_this_method": false}, "notes_on_the_results": {"notes": ["The layer's gap comes out indirect, with its valence top at a point 0.5 of the way from Γ to K and its conduction bottom at M, but by under 0.1 eV, too little for the method to settle.", "In HSE06, by the DFT code, at the same positions and without spin–orbit coupling, the layer's gap is 4.10 eV. The crystal's gap in HSE06 is 3.74 eV.", "In the DFT code's r²SCAN+rVV10, the layer's gap is 2.65 eV with spin–orbit coupling and 2.88 eV without. The run with the coupling was started with the spins along the layer's normal.", "The remaining notes are on the crystal's structure and ground state.", "The magnetic order is undecided, since the lowest states are too close to rank with confidence."]}, "run_times": {"this_property": ["r²SCAN+rVV10 single point, 6 runs (8 atoms, spin-polarised): from 17 s to 47 s (both of those: 80 k-points) on 4 vCPUs, summing to 2.5 min.", "r²SCAN+rVV10 single point, 3 runs (8 atoms, 80 k-points, spin-polarised): 8 to 22 s each on 16 vCPUs, summing to 39 s.", "r²SCAN+rVV10 relaxation in a fixed cell, 4 runs (8 atoms, 16 k-points, spin-polarised, cell with vacuum): from 11 s (4 steps) to 13 s (5 steps) on 16 vCPUs (AMD EPYC), summing to 49 s.", "r²SCAN+rVV10 single point with band energies, 5 runs (8 atoms, spin-polarised, cell with vacuum): from 22 s (16 k-points, bands at 30 k-points) to 50 s (16 k-points, bands at 64 k-points) on 16 vCPUs, summing to 2.7 min.", "HSE06 single point with band energies, 2 runs (8 atoms, spin-polarised): 18 s (3×3×3 k-mesh, bands at 5 k-points) and 55 s (12 k-points, bands at 4 k-points, cell with vacuum) on 16 vCPUs (AMD EPYC).", "r²SCAN+rVV10+SOC single point with band energies, 2 runs (8 atoms, 12 k-points, cell with vacuum): 19 s (with a search for the band edges over many further k-points) and 20 s (bands at 18 k-points) on 16 vCPUs (AMD EPYC).", "Together these used 1.8 vCPU-hours."]}}